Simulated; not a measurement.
{"formula": "TbNi4B", "space_group": "P6/mmm", "property": "plasma frequency and Fermi velocity", "method": {"name": "r²SCAN", "program": "Our DFT code and BoltzTraP2 26.3.1", "known_error": "In our tests on 28 metals, its plasma frequencies missed the measured ones by 13% in the median and were mostly too high, most of all in the magnets Fe and FeSn, at 1.7 and 2.6 times the measured."}, "notes": ["BoltzTraP2 interpolated the bands from 320 irreducible k-points. The sums over the Fermi surface are at 300 K, without spin–orbit coupling. The plasma frequency is Drude's, unscreened. All electrons are taken to have one mean free path λ, which isn't calculated. Correlations that make electrons heavier are left out.", "The remaining notes are on the crystal's structure and ground state.", "Tb is calculated as trivalent, with its 4f electrons held in the core, so their moment and levels are left out. Its PAW file is pslibrary's, regenerated with an added f projector that was set by agreement with VASP."], "structure": {"cell": {"a": 4.944, "c": 6.884}, "sites": [["Tb", "1a", 0, 0, 0], ["Tb", "1b", 0, 0, 0.5], ["Ni", "2c", "1/3", "2/3", 0], ["Ni", "6i", 0.5, 0, 0.2918], ["B", "2d", "1/3", "2/3", 0.5]], "relaxed_in": "r²SCAN", "starting_structure": "a calculated one from the Materials Project"}, "values": {"plasma_frequency_eV": 3.59, "rms_fermi_velocity_1e5_m_per_s": 4.13, "resistivity_times_mean_free_path_1e-16_ohm_m2": 16.4, "lowest_plasma_frequency_eV": 2.74, "highest_plasma_frequency_eV": 4.87, "resistivity_times_mean_free_path_along_best_axis_1e-16_ohm_m2": 9.31, "resistivity_times_mean_free_path_along_worst_axis_1e-16_ohm_m2": 26.6}, "ground_state": {"method": "r²SCAN", "program": "our DFT code", "energy_above_hull_meV_per_atom": 0, "magnetic_order_without_4f_moments": "none"}, "notes_on_the_results": {"notes": ["The plasma frequency is 2.74 eV in the ab plane and 4.87 along c, with a root mean square of 3.59. On their own k-mesh, these sums have 0.35 states per eV and atom at the Fermi level.", "The resistivity times λ is 26.6 × 10⁻¹⁶ Ω m² in the ab plane and 9.31 along c, with a harmonic mean of 16.4."]}, "run_times": {"this_property": ["Our DFT code, r²SCAN single point with band energies (12 atoms, 384 k-points, bands at 56 k-points): 22 s on 4 vCPUs (AMD EPYC).", "Our DFT code, r²SCAN single point with band energies, 4 runs (12 atoms, 384 k-points): from 13 s (bands at 126 k-points) to 18 s (bands at 320 k-points) on 16 vCPUs (AMD EPYC), summing to 63 s.", "BoltzTraP2, band interpolation and Boltzmann transport, 3 runs (12 atoms, 10 bands): from 4 s (56 irreducible k-points) to 5 s (320 irreducible k-points) on 4 vCPUs (AMD EPYC), summing to 14 s.", "Together these used 19 vCPU-minutes."]}}